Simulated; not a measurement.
{"material": "amorphous La₂Si₂O₇", "defect": "Y in place of La", "method": "These results are calculated by density functional theory, in the hybrid HSE06 unless a key names another functional. The film is modelled by 6 periodic cells, with no surface, which were chosen from 8 for a low energy, a wide gap and few dangling bonds. First the learned potential PET-MAD-S 1.6 quenched them from the melt at about 70 K/ps, with springs to keep hot anions from pairing. r²SCAN then aged each by keeping whichever of over 100 local disturbances lowered it, and r²SCAN+rVV10 relaxed it to zero stress. Plain r²SCAN then relaxed its atoms once more. Each site is a random La atom of a cell. The film only relaxes about the defect, and isn't melted or annealed with it, so an impurity that was there during growth may be bonded otherwise. Our plane-wave PAW DFT code relaxed each charge at fixed volume and spin, first in r²SCAN (500 eV) from distorted starts and from the neighbouring charges' structures, and then in HSE06 (450 eV) from the best of those, at Γ. Spin–orbit coupling and zero-point motion are left out. Charged cells have Kumagai and Oba's correction, and vertical levels that of Gake et al., both in our own code, with the film's dielectric constants from perturbation theory in r²SCAN, at Γ in one to three of its cells.", "known_error": "In our tests, mostly on vacancies, H and main-group guests in oxides and nitrides, a site's thermodynamic level in HSE06 moved by 0.05 eV in VASP at the same structures (root mean square), by 0.2 in a cell four times as large, and by 0.2 with 60% more starts, which moved a mean of six sites by 0.1. Most hardly moved, and a few by 1 eV or more. Those starts moved HSE06's vertical levels by 0.4 eV, and formation energies in both HSE06 and r²SCAN by 0.2, apart from two sites in Si₃N₄. Where we compared them, HSE06's gaps of such cells lay from about 1.5 eV under measured ones (SiO₂ and AlN) to about 1 over (Nb₂O₅), so whether a level near an edge is in a real film's gap isn't settled.", "check_against_measurements": "In HSE06, eleven vertical levels in amorphous oxides were 0.9 eV from measured absorption, photoemission and detrapping energies (root mean square), which misses our bar of 0.6, though an absorption also has the attraction that these leave out. The error in a change was 1.2 eV, against 2.1 for predicting none. HSE06's thermodynamic levels in two silicate glasses failed against redox potentials in melts: under 80% of pairs were in order, and changes were worse than predicting none. A melt compensates each charge and these cells don't, and the errors follow the defect's charge, by about 1 eV for each unit.", "definitions": "A level is the Fermi level at which two relaxed charges are equal in energy, whatever barrier lies between them. A vertical level keeps the atoms of its first charge, and has no attraction between electron and hole. Each method's edges are its own highest filled and lowest empty levels of the same cell with nothing added. They can be tail states, and they and the film's own traps can lie on the miscoordinated atoms that a fast quench leaves. U is the level at which a charge gains an electron less that at which it loses one. It is given only at sites where every carrier is on or beside the defect, and the spin on the Y changes in both steps with no bond between anions made or broken, so its mean needn't be the difference of the mean levels. A carrier counts as spread if under about half of it lies in a sphere of 15 atoms' volume. So small a cell can't hold a shallow, hydrogen-like state. A state with no unpaired electron is spin-restricted. Each method has its own state of each charge, which is the lowest that it found, except that one with a spread carrier has to be 0.7 eV lower to count, and one with a carrier trapped elsewhere 0.5 eV. Charges that weren't tried can be lower, as the film itself can trap further carriers. A bond is any contact within 0.45 Å of the covalent radii's sum that no third atom bridges at over 80°. Formation energies have the Fermi level at the method's own valence edge, and exchange atoms with hcp Y and double hcp La. They leave out what the glass itself gained, where undoing the defect shows a gain. If the Y held all the change, its formal valence would be the charge plus 3. An atom's spin or share is that in its Voronoi cell.", "charges_tried": ["+1", "0", "−1"], "site": "5 of 6", "place_angstrom": [5.59, -0.11, 11.48], "bonds_of_the_La_that_was_there_in_r2scan": "O at 2.26, O at 2.42, O at 2.45, O at 2.45, O at 2.51, O at 2.62, O at 2.91, O at 3.08 Å", "the_host_cells_atoms_by_number_of_bonds_in_r2scan": {"La": {"7": 4, "8": 13, "9": 3}, "O": {"2": 2, "3": 37, "4": 31}, "Si": {"4": 20}}, "structure_before_relaxing_made_from_the_r2scan_host": {"lattice_angstrom": [[11.786, 0.058, 0.11], [0.051, 11.281, -0.24], [0.107, -0.241, 11.636]], "positions_angstrom": {"La1": [4.78, 4.21, 3.66], "La2": [4.64, 8.33, 8.77], "La3": [4.33, 10.48, 3.99], "La4": [0.31, 7.92, 4.21], "La5": [5.18, 3.74, 9.41], "La6": [7.48, 11.22, 8.01], "La7": [0.71, 4.44, 2.29], "La8": [8.58, 6.7, 8.09], "La9": [9.68, 0.58, 11.57], "La10": [11.52, 8.8, 8.54], "La11": [2.45, 5.19, 6.98], "La12": [11.77, 4.0, 9.86], "La13": [10.41, 7.96, 0.88], "La14": [6.3, 6.34, 0.72], "La15": [2.99, 0.35, 8.51], "La16": [12.07, 11.17, 2.31], "La17": [8.87, 5.41, 3.88], "La18": [8.49, 3.2, 6.7], "La19": [7.99, 10.57, 2.6], "O20": [4.79, 10.36, 1.65], "O21": [6.49, 4.02, 1.76], "O22": [2.78, 7.4, 10.29], "O23": [6.23, 8.9, 3.96], "O24": [8.56, 5.87, 1.37], "O25": [8.06, 9.65, 6.59], "O26": [0.55, 6.13, 5.84], "O27": [2.44, 9.76, 0.33], "O28": [11.92, 0.78, 7.49], "O29": [6.97, 8.13, 9.32], "O30": [4.5, 5.45, 10.89], "O31": [4.48, 1.74, 5.13], "O32": [2.77, 1.44, 0.52], "O33": [9.53, 3.14, 4.54], "O34": [11.97, 8.89, 2.26], "O35": [10.41, 8.49, 6.34], "O36": [2.8, 3.29, 2.46], "O37": [3.59, 2.59, 7.53], "O38": [2.21, 9.66, 9.34], "O39": [0.2, 4.15, 7.41], "O40": [1.77, 1.69, 9.85], "O41": [11.02, 6.5, 8.27], "O42": [6.56, 6.21, 3.85], "O43": [0.2, 0.73, 0.2], "O44": [4.75, 5.94, 8.18], "O45": [3.5, 8.15, 1.96], "O46": [9.35, 1.18, 7.39], "O47": [9.44, 8.17, 9.94], "O48": [12.16, 8.43, 10.85], "O49": [7.64, 8.42, 0.37], "O50": [4.57, 5.13, 5.78], "O51": [6.71, 3.13, 4.75], "O52": [9.6, 1.11, 2.65], "O53": [2.24, 4.91, 9.64], "O54": [4.41, 5.82, 2.05], "O55": [9.76, 5.34, 6.28], "O56": [11.77, 2.39, 3.24], "O57": [9.77, 10.25, 0.97], "O58": [2.67, 7.62, 7.2], "O59": [8.24, 7.52, 5.2], "O60": [10.84, 5.45, 0.23], "O61": [4.05, 9.81, 6.74], "O62": [7.81, 10.37, 10.43], "O63": [10.66, 1.94, 9.59], "O64": [0.79, 3.28, 0.23], "O65": [5.9, 7.36, 6.23], "O66": [2.18, 6.11, 0.66], "O67": [10.77, 6.39, 3.15], "O68": [6.58, 1.52, 6.77], "O69": [6.47, 0.42, 4.32], "O70": [4.89, 1.89, 2.09], "O71": [7.13, 4.95, 10.31], "O72": [6.96, 5.07, 7.14], "O73": [2.68, 8.84, 4.7], "O74": [7.47, 2.58, 9.24], "O75": [2.68, 0.6, 3.01], "O76": [1.42, 9.88, 6.72], "O77": [2.5, 3.5, 5.28], "O78": [9.9, 3.74, 2.1], "O79": [10.26, 10.76, 8.91], "O80": [7.21, 1.38, 1.05], "O81": [5.1, -0.34, 9.29], "O82": [2.03, 6.26, 3.23], "O83": [5.51, 2.39, 11.3], "O84": [0.24, 10.82, 4.57], "O85": [9.04, 3.42, 11.34], "O86": [2.29, 0.83, 6.03], "O87": [9.29, 4.47, 8.9], "O88": [9.38, 9.58, 4.1], "O89": [4.91, 8.66, 11.22], "Si90": [6.12, 2.6, 1.15], "Si91": [6.63, 7.56, 4.73], "Si92": [2.94, 5.83, 10.77], "Si93": [0.93, 11.26, 5.9], "Si94": [3.02, 6.6, 2.03], "Si95": [10.56, 0.88, 8.4], "Si96": [10.17, 2.49, 3.23], "Si97": [5.58, 5.83, 6.78], "Si98": [6.15, 1.7, 5.23], "Si99": [3.16, 2.26, 5.98], "Si100": [2.76, 8.93, 6.3], "Si101": [3.22, 1.8, 2.07], "Si102": [3.91, 9.25, 0.87], "Si103": [1.92, 8.78, 10.65], "Si104": [1.44, 1.59, 11.42], "Si105": [9.08, 8.95, 5.56], "Si106": [8.24, 3.81, 9.94], "Si107": [8.0, 8.72, 10.49], "Si108": [11.24, 5.53, 6.93], "Si109": [9.53, 4.71, 0.82], "Y110": [5.59, -0.11, 11.48]}}, "gap_in_hse06_ev": 5.53, "gap_in_r2scan_ev": 4.51, "levels": [{"charges": "+1/0", "above_valence_edge_in_hse06_ev": 0.9, "below_conduction_edge_in_hse06_ev": 4.63, "above_valence_edge_in_r2scan_ev": 0.37, "notes_on_hse06": ["Here a carrier lies mainly on the film's atoms beyond the defect's first neighbours at charge +1, in a trap that the film has anyway or that the defect made."]}, {"charges": "0/−1", "above_valence_edge_in_hse06_ev": 5.07, "below_conduction_edge_in_hse06_ev": 0.46, "above_valence_edge_in_r2scan_ev": 4.36, "notes_on_hse06": ["Here a carrier lies mainly on the film's atoms beyond the defect's first neighbours at charge −1, in a trap that the film has anyway or that the defect made."]}], "states_in_hse06": [{"charge": "+1", "unpaired_electrons": 1, "carriers": "some trapped elsewhere in the film", "lowest_of_the_charges_tried_at_fermi_levels": "below 0.90 eV", "formation_energy_in_r2scan_ev": -0.84, "correction_included_in_hse06_ev": 0.06, "bonds_of_the_added_Y": "O at 2.17, O at 2.23, O at 2.29, O at 2.30, O at 2.39, O at 2.41 Å", "atoms_with_most_spin": [{"atom": "O57", "spin": 0.61, "from_the_added_atom_angstrom": 4.4, "bonds": "La at 2.38, La at 2.40, La at 2.48 Å"}, {"atom": "O34", "spin": 0.37, "from_the_added_atom_angstrom": 6.5, "bonds": "La at 2.41, La at 2.42, La at 2.43 Å"}], "other_minima": [{"uncorrected_energy_over_this_in_hse06_ev": 0.79, "unpaired_electrons": 1}], "unpaired_electrons_tried_in_either_method": [1], "starts": {"HSE06": 3, "r²SCAN": 10}, "largest_force_ev_per_angstrom": 0.008, "relaxed_positions_of_atoms_that_moved_over_0.15_angstrom": {"La6": [7.61, 10.98, 7.89], "La8": [8.43, 6.52, 8.37], "La9": [9.56, 0.6, 11.66], "La10": [11.33, 8.84, 8.5], "La13": [10.26, 7.83, 0.79], "La15": [3.11, 0.33, 8.62], "La16": [12.27, 11.38, 2.44], "La17": [9.06, 5.46, 3.88], "La19": [8.27, 10.53, 3.11], "O20": [4.64, 10.52, 1.52], "O21": [6.43, 3.92, 1.62], "O25": [8.65, 8.8, 7.41], "O26": [0.44, 6.14, 5.71], "O27": [2.22, 9.6, 0.42], "O28": [11.85, 0.8, 7.64], "O29": [6.85, 7.98, 9.5], "O31": [4.51, 1.62, 5.25], "O32": [2.56, 1.34, 0.71], "O34": [11.06, 9.3, 2.54], "O35": [10.78, 8.68, 6.0], "O37": [3.75, 2.6, 7.64], "O40": [1.74, 1.56, 9.93], "O41": [10.89, 6.61, 8.16], "O42": [6.81, 6.24, 3.81], "O43": [0.03, 0.76, 0.31], "O45": [3.77, 8.08, 1.72], "O46": [9.3, 1.23, 7.59], "O47": [9.36, 8.04, 10.14], "O49": [7.53, 8.32, 0.47], "O50": [4.59, 5.35, 5.64], "O57": [9.58, 10.09, 1.05], "O58": [2.6, 7.67, 7.08], "O59": [8.5, 7.82, 4.89], "O63": [10.66, 1.92, 9.79], "O65": [6.29, 7.28, 6.24], "O67": [10.92, 6.4, 2.96], "O68": [6.72, 1.3, 6.72], "O72": [6.83, 4.88, 7.25], "O73": [2.62, 8.99, 4.65], "O75": [2.71, 0.67, 3.18], "O77": [2.69, 3.53, 5.37], "O79": [10.15, 10.78, 9.04], "O80": [7.12, 1.29, 0.97], "O81": [5.28, -0.33, 9.26], "O82": [2.06, 6.43, 3.1], "O83": [5.36, 2.15, 11.25], "O84": [0.24, 11.12, 4.64], "O86": [2.26, 0.96, 6.26], "O87": [9.37, 4.3, 8.93], "O88": [8.73, 10.37, 5.34], "O89": [4.74, 9.04, 11.01], "Si90": [6.01, 2.49, 1.07], "Si91": [6.83, 7.59, 4.68], "Si93": [0.9, 11.38, 6.02], "Si95": [10.52, 0.91, 8.57], "Si99": [3.26, 2.27, 6.12], "Si102": [3.83, 9.38, 0.75], "Si105": [9.21, 8.96, 5.9], "Si107": [7.89, 8.62, 10.6], "Y110": [5.75, -0.2, 11.37]}}, {"charge": "0", "unpaired_electrons": 0, "lowest_of_the_charges_tried_at_fermi_levels": "above 0.90 eV and below 5.07 eV", "formation_energy_in_r2scan_ev": -0.47, "bonds_of_the_added_Y": "O at 2.15, O at 2.23, O at 2.31, O at 2.31, O at 2.35, O at 2.36 Å", "unpaired_electrons_tried_in_either_method": [0], "starts": {"HSE06": 1, "r²SCAN": 11}, "largest_force_ev_per_angstrom": 0.009, "relaxed_positions_of_atoms_that_moved_over_0.15_angstrom": {"O20": [4.76, 10.46, 1.52], "O21": [6.42, 3.9, 1.67], "O25": [8.09, 9.55, 6.72], "O28": [11.9, 0.65, 7.56], "O32": [2.65, 1.44, 0.61], "O45": [3.73, 8.09, 1.73], "O80": [7.09, 1.22, 1.08], "O82": [2.02, 6.4, 3.14], "O83": [5.42, 2.13, 11.29], "O88": [9.31, 9.75, 4.2], "O89": [4.87, 8.95, 11.02], "Si90": [6.01, 2.46, 1.14], "Si102": [3.91, 9.34, 0.74], "Y110": [5.71, -0.2, 11.39]}}, {"charge": "−1", "unpaired_electrons": 1, "carriers": "some trapped elsewhere in the film", "lowest_of_the_charges_tried_at_fermi_levels": "above 5.07 eV", "formation_energy_in_r2scan_ev": 3.89, "correction_included_in_hse06_ev": 0.17, "bonds_of_the_added_Y": "O at 2.14, O at 2.25, O at 2.27, O at 2.34, O at 2.38, O at 2.94 Å", "atoms_with_most_spin": [{"atom": "La15", "spin": 0.26, "from_the_added_atom_angstrom": 3.7, "bonds": "O at 2.30, O at 2.42, O at 2.46, O at 2.54, O at 2.54, O at 2.65 Å"}, {"atom": "La5", "spin": 0.23, "from_the_added_atom_angstrom": 4.0, "bonds": "O at 2.35, O at 2.38, O at 2.55, O at 2.60, O at 2.61, O at 2.62 Å"}, {"atom": "Y110", "spin": 0.11}, {"atom": "O81", "spin": 0.1, "from_the_added_atom_angstrom": 2.1, "bonds": "Y at 2.14, La at 2.36, La at 2.42, La at 2.66 Å"}], "unpaired_electrons_tried_in_either_method": [1], "starts": {"HSE06": 2, "r²SCAN": 10}, "largest_force_ev_per_angstrom": 0.017, "relaxed_positions_of_atoms_that_moved_over_0.15_angstrom": {"La3": [4.29, 10.4, 3.77], "La5": [5.15, 3.55, 9.41], "La8": [8.52, 6.56, 8.28], "La10": [11.4, 8.92, 8.51], "La15": [3.16, 0.35, 8.64], "La16": [11.94, 11.25, 2.38], "O20": [4.92, 10.37, 1.31], "O22": [2.81, 7.33, 10.11], "O25": [8.13, 9.56, 6.75], "O27": [2.69, 9.72, -0.01], "O28": [11.78, 0.44, 7.6], "O29": [7.01, 8.03, 9.46], "O30": [4.45, 5.24, 10.89], "O31": [4.36, 1.56, 5.2], "O33": [9.4, 3.21, 4.47], "O35": [10.51, 8.62, 6.19], "O38": [2.04, 9.6, 9.15], "O41": [10.92, 6.62, 8.22], "O45": [3.4, 8.35, 2.02], "O51": [6.56, 3.01, 4.81], "O54": [4.47, 6.01, 2.08], "O58": [2.87, 7.55, 7.11], "O59": [8.29, 7.63, 5.1], "O62": [7.69, 10.39, 10.55], "O68": [6.53, 1.37, 6.77], "O76": [1.4, 9.7, 6.61], "O79": [9.99, 10.79, 9.0], "O80": [7.17, 1.27, 1.16], "O81": [5.12, -0.78, 9.51], "O83": [5.63, 2.34, 11.4], "O86": [2.16, 0.86, 6.23], "O88": [9.22, 9.87, 4.19], "O89": [5.0, 7.99, 11.4], "Si98": [6.03, 1.57, 5.25], "Si102": [4.03, 9.14, 0.73], "Si103": [1.95, 8.71, 10.48], "Y110": [5.61, 0.09, 11.4]}}]}